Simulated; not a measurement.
{"formula": "La2CoO4", "space_group": "Cmce", "property": "infrared spectrum", "method": {"name": "r²SCAN+U (U = 2.3 eV on Co), from the harmonic vibrations at Γ and the Born charges, with those charges from Berry phases, and with the electronic permittivity in HSE06", "program": "dft", "known_error": "In our tests of r²SCAN on 200 measured infrared and Raman lines of 41 crystals, half of the frequencies were within 1.6% and nine in ten within 7%, soft ones worst, but no intensity was compared with a measurement; none of those tests was on a magnet."}, "notes": ["In our tests HSE06's electronic permittivity was 5% below the measured one in MnO, and 7 to 25% below PBEsol+U's in four oxides.", "By symmetry, the optical modes are 5Ag + 4B1g + 3B2g + 6B3g, seen in Raman spectra alone; 7B1u + 6B2u + 4B3u, seen in infrared spectra alone; and 4Au, seen in neither.", "Only a few kinds of bond are examined in naming a mode's motion, so it may also stretch others.", "The lines are at their harmonic, transverse frequencies. Stability away from Γ wasn't calculated. Intensities are areas, averaged over directions and for a mole of the formula as it's written. A relative one has the largest as 100, and is null where symmetry forbids the line. Brackets give the direction of the field that is absorbed. Only the main shares of the kinetic energy are given.", "The remaining notes are on the crystal's structure and ground state.", "In our tests on oxides, the gap in r²SCAN with a U missed measured ones by 0.5 eV on average, and was about as often too wide as too narrow.", "r²SCAN+U can choose the wrong magnetic order, or give one to a crystal that really has none."], "structure": {"cell": {"a": 5.465, "b": 12.581, "c": 5.672}, "sites": [["La", "8f", 0, 0.1379, 0.4839], ["Co", "4a", 0, 0, 0], ["O", "8e", 0.25, 0.484, 0.25], ["O", "8f", 0, 0.1814, 0.0653]], "relaxed_in": "r²SCAN+U (U = 2.3 eV on Co)", "starting_structure": "a calculated one from the Open Quantum Materials Database"}, "values": {"infrared_active_lines": 17, "strongest_line_cm-1": 226, "its_intensity_km_per_mol": 1924, "total_intensity_km_per_mol": 6018, "highest_polar_longitudinal_frequency_cm-1": 673, "lines": [{"frequency_cm-1": 37, "symmetry": "B1g", "relative_intensity": null, "raman_active": true, "kinetic_energy": "La 77%, O 23%"}, {"frequency_cm-1": 72, "symmetry": "B2g", "relative_intensity": null, "raman_active": true, "kinetic_energy": "La 77%, O 23%"}, {"frequency_cm-1": 82, "symmetry": "B3u (∥ a)", "relative_intensity": 36, "raman_active": false, "kinetic_energy": "O 78%, La 17%"}, {"frequency_cm-1": 87, "symmetry": "Au", "relative_intensity": null, "raman_active": false, "kinetic_energy": "La 75%, O 24%"}, {"frequency_cm-1": 110, "symmetry": "B1u (∥ c)", "relative_intensity": 2, "raman_active": false, "kinetic_energy": "La 86%"}, {"frequency_cm-1": 110, "symmetry": "B3g", "relative_intensity": null, "raman_active": true, "kinetic_energy": "La 99%"}, {"frequency_cm-1": 122, "symmetry": "Ag", "relative_intensity": null, "raman_active": true, "kinetic_energy": "La 96%"}, {"frequency_cm-1": 144, "symmetry": "B2u (∥ b)", "relative_intensity": 0, "raman_active": false, "kinetic_energy": "Co 61%, La 37%"}, {"frequency_cm-1": 146, "symmetry": "B1g", "relative_intensity": null, "raman_active": true, "kinetic_energy": "O 88%"}, {"frequency_cm-1": 150, "symmetry": "Au", "relative_intensity": null, "raman_active": false, "kinetic_energy": "O 75%"}, {"frequency_cm-1": 154, "symmetry": "B3g", "relative_intensity": null, "raman_active": true, "kinetic_energy": "La 95%"}, {"frequency_cm-1": 158, "symmetry": "B2u (∥ b)", "relative_intensity": 1, "raman_active": false, "kinetic_energy": "La 73%, Co 23%"}, {"frequency_cm-1": 158, "symmetry": "B1u (∥ c)", "relative_intensity": 3, "raman_active": false, "kinetic_energy": "Co 89%"}, {"frequency_cm-1": 169, "symmetry": "B1u (∥ c)", "relative_intensity": 18, "raman_active": false, "kinetic_energy": "Co 47%, La 33%, O 20%"}, {"frequency_cm-1": 189, "symmetry": "B3u (∥ a)", "relative_intensity": 2, "raman_active": false, "kinetic_energy": "Co 47%, O 40%"}, {"frequency_cm-1": 192, "symmetry": "Ag", "relative_intensity": null, "raman_active": true, "kinetic_energy": "O 70%, La 30%"}, {"frequency_cm-1": 198, "symmetry": "B1g", "relative_intensity": null, "raman_active": true, "kinetic_energy": "O 89%"}, {"frequency_cm-1": 198, "symmetry": "B2g", "relative_intensity": null, "raman_active": true, "kinetic_energy": "O 86%"}, {"frequency_cm-1": 226, "symmetry": "B2u (∥ b)", "relative_intensity": 100, "raman_active": false, "kinetic_energy": "O 79%"}, {"frequency_cm-1": 233, "symmetry": "Ag", "relative_intensity": null, "raman_active": true, "kinetic_energy": "La 67%, O 33%"}, {"frequency_cm-1": 259, "symmetry": "B1u (∥ c)", "relative_intensity": 36, "raman_active": false, "kinetic_energy": "O 89%"}, {"frequency_cm-1": 260, "symmetry": "Au", "relative_intensity": null, "raman_active": false, "kinetic_energy": "O 93%"}, {"frequency_cm-1": 285, "symmetry": "Ag", "relative_intensity": null, "raman_active": true, "kinetic_energy": "O 93%"}, {"frequency_cm-1": 288, "symmetry": "B3u (∥ a)", "relative_intensity": 36, "raman_active": false, "kinetic_energy": "O 78%, Co 21%"}, {"frequency_cm-1": 292, "symmetry": "B3g", "relative_intensity": null, "raman_active": true, "kinetic_energy": "O 95%"}, {"frequency_cm-1": 303, "symmetry": "B2u (∥ b)", "relative_intensity": 2, "raman_active": false, "kinetic_energy": "Co 62%, O 36%"}, {"frequency_cm-1": 305, "symmetry": "B2g", "relative_intensity": null, "raman_active": true, "kinetic_energy": "O 92%"}, {"frequency_cm-1": 318, "symmetry": "Au", "relative_intensity": null, "raman_active": false, "kinetic_energy": "Co 88%"}, {"frequency_cm-1": 325, "symmetry": "B1u (∥ c)", "relative_intensity": 28, "raman_active": false, "kinetic_energy": "O 80%, Co 19%"}, {"frequency_cm-1": 356, "symmetry": "B2u (∥ b)", "relative_intensity": 1, "raman_active": false, "kinetic_energy": "O 65%, Co 30%"}, {"frequency_cm-1": 366, "symmetry": "B3g", "relative_intensity": null, "raman_active": true, "kinetic_energy": "O 99%"}, {"frequency_cm-1": 386, "symmetry": "B1u (∥ c)", "relative_intensity": 7, "raman_active": false, "kinetic_energy": "O 97%", "motion": "stretches Co–O"}, {"frequency_cm-1": 406, "symmetry": "Ag", "relative_intensity": null, "raman_active": true, "kinetic_energy": "O 100%", "motion": "stretches Co–O"}, {"frequency_cm-1": 474, "symmetry": "B1g", "relative_intensity": null, "raman_active": true, "kinetic_energy": "O 100%", "motion": "stretches Co–O"}, {"frequency_cm-1": 494, "symmetry": "B2u (∥ b)", "relative_intensity": 13, "raman_active": false, "kinetic_energy": "O 98%"}, {"frequency_cm-1": 497, "symmetry": "B3g", "relative_intensity": null, "raman_active": true, "kinetic_energy": "O 100%"}, {"frequency_cm-1": 597, "symmetry": "B3u (∥ a)", "relative_intensity": 14, "raman_active": false, "kinetic_energy": "O 88%", "motion": "stretches Co–O"}, {"frequency_cm-1": 624, "symmetry": "B1u (∥ c)", "relative_intensity": 13, "raman_active": false, "kinetic_energy": "O 89%", "motion": "stretches Co–O"}, {"frequency_cm-1": 686, "symmetry": "B3g", "relative_intensity": null, "raman_active": true, "kinetic_energy": "O 100%", "motion": "stretches Co–O"}]}, "ground_state": {"method": "r²SCAN+U", "program": "dft", "energy_above_hull_meV_per_atom": 13, "magnetic_order": "antiferromagnetic"}, "notes_on_the_results": {"notes": ["The Born charges, as means over directions and each element's atoms, are 4.21 for La, 1.97 for Co and −2.60 for O. A line's dipole needn't follow from the mean Born charges, since their principal values run from 1.55 to 2.29 for Co and from −3.47 to −2.20 for O."]}, "run_times": {"this_property": ["r²SCAN+U finite-difference Γ-point phonons with their ground state (14 atoms, 96 k-points, spin-polarised): 15 min on 16 vCPUs (AMD EPYC).", "r²SCAN+U single point with Berry-phase polarisation, 14 runs (14 atoms, 180 k-points, spin-polarised): 54 s to 2.4 min each on 16 vCPUs (AMD EPYC), summing to 24 min.", "HSE06 single point (14 atoms, 36 k-points, spin-polarised): 3.6 min on 16 vCPUs (AMD EPYC).", "HSE06 DFPT permittivity and Born charges with their ground state (14 atoms, 36 k-points, spin-polarised): 13 min on 32 vCPUs (AMD EPYC).", "Together these used 18 vCPU-hours."]}}